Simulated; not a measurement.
{"formula": "Rb2Zn(H2P2O7)2·2H2O", "space_group": "P-1", "property": "Bader charges", "method": {"name": "r²SCAN, with Bader's analysis of the density", "program": "our DFT code", "known_error": "In our tests on over 100 crystals, our DFT code's and VASP's mean charges of an element differed by 0.01 e in the median, and by about 0.3 e at most, in perchlorates, where our DFT code's match a calculation with all the electrons."}, "notes": ["Sites are numbered by element in the order of the structure's list, and are given only where an element's atoms differ by 0.05 e or more.", "A Bader charge is not an oxidation state: in a salt it's usually smaller, and in an alloy it also counts how the atoms share the space.", "Our own script averages the atoms' charges, and gives any maximum of the density on a bond between two like atoms of a non-metal or metalloid to those atoms.", "The remaining notes are on the crystal's structure and ground state.", "The gap in r²SCAN is typically 20 to 30% too narrow, by our tests."], "values": {"mean_charges_e": {"Rb": 0.91, "Zn": 1.47, "H": 0.66, "P": 3.87, "O": -1.5}, "charges_of_unlike_sites_e": {"O1": -1.26, "O2": -1.61, "O3": -1.55, "O4": -1.53, "O5": -1.49, "O6": -1.54, "O7": -1.54, "O8": -1.49}, "mean_basin_volumes_Å3": {"Rb": 27.0, "Zn": 8.7, "H": 1.5, "P": 2.9, "O": 17.2}}, "structure": {"cell": {"a": 6.93, "b": 7.382, "c": 7.735, "alpha": 81.46, "beta": 70.85, "gamma": 85.33}, "sites": [["Rb", "2i", 0.4023, 0.7777, 0.2084], ["Zn", "1a", 0, 0, 0], ["H", "2i", 0.1163, 0.3208, 0.7902], ["H", "2i", 0.1208, 0.1861, 0.6478], ["H", "2i", 0.2369, 0.4639, 0.0424], ["H", "2i", 0.4239, 0.2338, 0.4176], ["P", "2i", 0.1551, 0.2324, 0.2576], ["P", "2i", 0.2616, 0.6951, 0.7457], ["O", "2i", 0.0537, 0.2125, 0.7747], ["O", "2i", 0.0864, 0.7339, 0.6475], ["O", "2i", 0.1908, 0.1147, 0.1064], ["O", "2i", 0.2345, 0.1562, 0.4134], ["O", "2i", 0.2462, 0.4255, 0.1724], ["O", "2i", 0.2373, 0.5015, 0.8444], ["O", "2i", 0.2537, 0.8418, 0.8633], ["O", "2i", 0.4533, 0.7084, 0.5691]], "relaxed_in": "r²SCAN", "starting_structure": "a calculated one from the Materials Project"}, "ground_state": {"method": "r²SCAN", "program": "our DFT code", "energy_above_hull_meV_per_atom": 0, "magnetic_order": "none"}, "notes_on_the_results": {"notes": ["The basins leave out 2% of the cell, where the density is under 0.001 electrons per bohr³."]}, "run_times": {"this_property": ["Our DFT code, r²SCAN single point with Bader charges (31 atoms, 120 k-points): 19 s on 16 vCPUs (AMD EPYC)."]}}